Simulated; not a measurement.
{"formula": "Pd5InAl2", "space_group": "I4/mmm", "property": "plasma frequency and Fermi velocity", "method": {"name": "r²SCAN", "program": "The DFT code and BoltzTraP2 26.3.1", "known_error": "In our tests on 28 metals, its plasma frequencies missed the measured ones by 13% in the median and were mostly too high, most of all in the magnets Fe and FeSn, at 1.7 and 2.6 times the measured."}, "notes": ["BoltzTraP2 interpolated the bands from 387 irreducible k-points. The sums over the Fermi surface are at 300 K, without spin–orbit coupling. The plasma frequency is Drude's, unscreened. All electrons are taken to have one mean free path λ, which isn't calculated. Correlations that make electrons heavier are left out."], "values": {"plasma_frequency_eV": 6.05, "rms_fermi_velocity_1e5_m_per_s": 7.83, "resistivity_times_mean_free_path_1e-16_ohm_m2": 11.2, "lowest_plasma_frequency_eV": 5.68, "highest_plasma_frequency_eV": 6.74, "resistivity_times_mean_free_path_along_best_axis_1e-16_ohm_m2": 9.4, "resistivity_times_mean_free_path_along_worst_axis_1e-16_ohm_m2": 12.5}, "structure": {"cell": {"a": 4.085, "c": 14.451}, "sites": [["Pd", "2a", 0, 0, 0], ["Pd", "8g", 0, 0.5, 0.1415], ["In", "2b", 0, 0, 0.5], ["Al", "4e", 0, 0, 0.2473]], "relaxed_in": "r²SCAN", "starting_structure": "a calculated one from the Open Quantum Materials Database"}, "ground_state": {"method": "r²SCAN", "program": "dft", "energy_above_hull_meV_per_atom": 2, "magnetic_order": "none"}, "notes_on_the_results": {"notes": ["The plasma frequency is 5.68 eV in the ab plane and 6.74 along c, with a root mean square of 6.05. On their own k-mesh, these sums have 0.35 states per eV and atom at the Fermi level.", "The resistivity times λ is 12.5 × 10⁻¹⁶ Ω m² in the ab plane and 9.40 along c, with a harmonic mean of 11.2."]}, "run_times": {"this_property": ["r²SCAN single point with band energies, 2 runs (8 atoms, 400 k-points): 11 s (bands at 65 k-points) and 18 s (bands at 161 k-points) on 4 vCPUs (AMD EPYC).", "r²SCAN single point with band energies, 3 runs (8 atoms, 400 k-points): from 8 s to 15 s (both of those: bands at 320 k-points) on 16 vCPUs (AMD EPYC), summing to 35 s.", "BoltzTraP2, band interpolation and Boltzmann transport, 3 runs (8 atoms, 5 bands): from 15 s (161 irreducible k-points) to 16 s (387 irreducible k-points) on 4 vCPUs (AMD EPYC), summing to 47 s.", "Together these used 14 vCPU-minutes."]}}